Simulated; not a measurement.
{"formula": "BaSr2In2O6", "space_group": "I4mm", "property": "effective masses", "method": {"name": "r²SCAN without spin–orbit coupling or phonons, as the bare bands' conductivity masses, averaged over each edge's carriers at 300 K", "program": "The DFT code and BoltzTraP2 26.3.1", "known_error": "In our tests against HSE06 with spin–orbit coupling, r²SCAN's mean masses were 8% off for the electrons of 12 semiconductors and 13% off for the holes of nine, which were mostly too light."}, "notes": ["A carrier's mass is the harmonic mean over directions.", "The distance to the next band is the least at one k-point, among the states within 0.1 eV of the edge.", "Values are capped at 50 mₑ. A heavier mass is only rough, and the interpolation's noise can make it far too light.", "Coordinates of k are in the reciprocal axes of the conventional cell.", "The remaining notes are on the crystal's structure and ground state.", "The gap of an oxide of Zn, Cd, In or tetravalent Sn in r²SCAN is often half the real one."], "values": {"electron_mass_mₑ": 0.36, "electron_masses_by_direction_mₑ": {"in the ab plane": 0.29, "along c": 0.68}, "electron_density_of_states_mass_mₑ": 0.37, "effective_density_of_conduction_states_at_300_K_per_cm3": 5.6e+18, "conduction_bottom_at": "Γ", "distance_to_the_next_conduction_band_eV": 1.89, "hole_mass_mₑ": 0.89, "hole_masses_by_direction_mₑ": {"in the ab plane": 0.6, "along c": "over 50"}, "hole_density_of_states_mass_mₑ": 1.8, "effective_density_of_valence_states_at_300_K_per_cm3": 6.1e+19, "valence_top_at": "zone-boundary point k = (0.5, 0.5, 0)", "distance_to_the_next_valence_band_eV": 0.11}, "structure": {"cell": {"a": 4.143, "c": 20.713}, "sites": [["Ba", "2a", 0, 0, 0], ["Sr", "2a", 0, 0, 0.1837], ["Sr", "2a", 0, 0, 0.3643], ["In", "2a", 0, 0, 0.5843], ["In", "2a", 0, 0, 0.7811], ["O", "2a", 0, 0, 0.4827], ["O", "2a", 0, 0, 0.8807], ["O", "4b", 0, 0.5, 0.1057], ["O", "4b", 0, 0.5, 0.2637]], "relaxed_in": "r²SCAN", "starting_structure": "a calculated one from the Materials Project"}, "ground_state": {"method": "r²SCAN", "program": "dft", "energy_above_hull_meV_per_atom": 46, "magnetic_order": "none"}, "notes_on_the_results": {"notes": ["Holes, whose edge lies at the zone-boundary point k = (0.5, 0.5, 0): 0.60 mₑ in the ab plane and over 29000 along c, with a harmonic mean of 0.89. Their density-of-states mass, with all bands and valleys, is 1.80 mₑ. At the edge's own wavevector, the next band lies 0.12 eV lower. Among the states within 0.1 eV of the edge, that vertical distance falls to about 0.11 eV."]}, "run_times": {"this_property": ["r²SCAN single point with band energies, 4 runs (11 atoms, 64 k-points): from 10 s (bands at 1 k-point) to 27 s (bands at 102 k-points) on 4 vCPUs (AMD EPYC), summing to 71 s.", "r²SCAN single point with band energies, 3 runs (11 atoms, 64 k-points): from 18 s (bands at 192 k-points) to 23 s (bands at 320 k-points) on 16 vCPUs (AMD EPYC), summing to 62 s.", "BoltzTraP2, band interpolation and Boltzmann transport (11 atoms, 5 bands, 348 irreducible k-points): 16 s on 4 vCPUs (AMD EPYC).", "Together these used 22 vCPU-minutes."]}}